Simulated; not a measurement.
{"series": "Ions by the loss of O from VO(OiPr)ₙ, in the gas", "what_changes": "the number of OiPr ligands, n", "about": "These values are gathered from the members' own records, and the series may have further members that aren't given here. A pair of members is compared in the methods that have both. The methods disagree on it if two put it in opposite orders, each by more than any stated margin, and it's otherwise too close to tell if one is within that margin. Signs are counted likewise. A percentage is null where the mean size is within the margin. Agreement between methods doesn't show that they're right.", "quantities": [{"quantity": "the threshold at 0 K of dissociative attachment, with the electron on what is lost, in eV", "methods_and_checks": ["A threshold is the least energy that an electron has to bring for the parts at rest, with no barrier or resonance calculated, and a negative one means that the step gives out energy. Single points in PySCF, in a triple-zeta basis with diffuse functions (quadruple zeta for CCSD(T)), on ωB97X-D3(BJ) structures, with a shared spin–orbit shift and, unless the value is vertical, zero-point energy. A member may never have been made. Each ion has the lowest form that any start reached. Other isomers weren't searched for, and may lie lower. Thresholds of attachment aren't checked against measurements."], "members": [{"member": "e⁻ + VO → V + O⁻", "note": "The methods disagree on the spin of V: the sextet is lower in PBE0-D3(BJ) and r²SCAN-D4, by up to 0.53 eV. The relaxed V is taken as the quartet in every method. ωB97M-V is 0.52 eV from CCSD(T) for this value, so the main value is unsure. Its own record has more doubts.", "ωB97M-V": 4.58, "PBE0-D3(BJ)": 5.23, "r²SCAN-D4": 5.64, "B2GP-PLYP-D3(BJ)": 5.06, "CCSD(T)": 5.1}, {"member": "e⁻ + VO(OiPr) → V(OiPr) + O⁻", "note": "ωB97M-V is 0.43 eV from CCSD(T) for this value, so the main value is unsure. CCSD(T) is unsure, since its triples move it by 0.67 eV for this value.", "ωB97M-V": 4.89, "PBE0-D3(BJ)": 4.82, "r²SCAN-D4": 4.98, "B2GP-PLYP-D3(BJ)": 5.31, "CCSD(T)": 5.32}, {"member": "e⁻ + VO(OiPr)2 → V(OiPr)2 + O⁻", "ωB97M-V": 4.32, "PBE0-D3(BJ)": 4.37, "r²SCAN-D4": 4.99, "B2GP-PLYP-D3(BJ)": 4.97}, {"member": "e⁻ + VO(OiPr)3 → V(OiPr)3 + O⁻", "ωB97M-V": 4.36, "PBE0-D3(BJ)": 4.57, "r²SCAN-D4": 5.36, "B2GP-PLYP-D3(BJ)": 5.68}], "agreement": {"margin": 0.05, "all methods": {"on_each_member's_sign": {"agree": 4, "disagree": 0}, "on_each_pair's_order": {"agree": 1, "disagree": 3, "too_close_to_tell": 2}}, "PBE0-D3(BJ) against ωB97M-V": {"on_each_member's_sign": {"agree": 4, "disagree": 0}, "on_each_pair's_order": {"agree": 4, "disagree": 1, "too_close_to_tell": 1}, "mean_difference": 0.21, "mean_absolute_difference_as_percent_of_the_mean_size": 5.4, "mean_absolute_difference_in_changes_between_members_as_percent_of_their_mean_size": 120.2}, "r²SCAN-D4 against ωB97M-V": {"on_each_member's_sign": {"agree": 4, "disagree": 0}, "on_each_pair's_order": {"agree": 2, "disagree": 2, "too_close_to_tell": 2}, "mean_difference": 0.705, "mean_absolute_difference_as_percent_of_the_mean_size": 15.5, "mean_absolute_difference_in_changes_between_members_as_percent_of_their_mean_size": 167.9}, "B2GP-PLYP-D3(BJ) against ωB97M-V": {"on_each_member's_sign": {"agree": 4, "disagree": 0}, "on_each_pair's_order": {"agree": 3, "disagree": 2, "too_close_to_tell": 1}, "mean_difference": 0.717, "mean_absolute_difference_as_percent_of_the_mean_size": 15.8, "mean_absolute_difference_in_changes_between_members_as_percent_of_their_mean_size": 148.7}, "CCSD(T) against ωB97M-V": {"on_each_member's_sign": {"agree": 2, "disagree": 0}, "on_each_pair's_order": {"agree": 1, "disagree": 0}, "mean_difference": 0.475, "mean_absolute_difference_as_percent_of_the_mean_size": 10.0, "mean_absolute_difference_in_changes_between_members_as_percent_of_their_mean_size": 29.0}}}, {"quantity": "the threshold at 0 K of dissociative ionisation, in eV", "methods_and_checks": ["A threshold is the least energy that an electron has to bring for the parts at rest, with no barrier or resonance calculated, and a negative one means that the step gives out energy. Single points in PySCF, in a triple-zeta basis with diffuse functions (quadruple zeta for CCSD(T)), on ωB97X-D3(BJ) structures, with a shared spin–orbit shift and, unless the value is vertical, zero-point energy. A member may never have been made. Each ion has the lowest form that any start reached. Other isomers weren't searched for, and may lie lower. The check that follows covers only the members that are marked as within it. On 16 measured thresholds of dissociative ionisation (of halomethanes, three hydrides and three carbonyls), ωB97M-V is off by a mean of 0.25 eV (2.1%), which passes the limit of 3% that was set beforehand, as do its trends."], "members": [{"member": "e⁻ + VO → V⁺ + O + 2 e⁻", "note": "ωB97M-V is 0.68 eV from CCSD(T) for this value, so the main value is unsure. CCSD(T) is unsure, since its triples move it by 1.03 eV for this value.", "ωB97M-V": 12.68, "PBE0-D3(BJ)": 12.96, "r²SCAN-D4": 13.5, "B2GP-PLYP-D3(BJ)": 13.12, "CCSD(T)": 13.35}, {"member": "e⁻ + VO(OiPr) → V(OiPr)⁺ + O + 2 e⁻", "note": "CCSD(T) is unsure, since its triples move it by 0.71 eV for this value.", "ωB97M-V": 12.64, "PBE0-D3(BJ)": 12.53, "r²SCAN-D4": 12.8, "B2GP-PLYP-D3(BJ)": 12.89, "CCSD(T)": 12.95}, {"member": "e⁻ + VO(OiPr)2 → V(OiPr)2⁺ + O + 2 e⁻", "ωB97M-V": 12.67, "PBE0-D3(BJ)": 12.6, "r²SCAN-D4": 13.4, "B2GP-PLYP-D3(BJ)": 13.12}, {"member": "e⁻ + VO(OiPr)3 → V(OiPr)3⁺ + O + 2 e⁻", "ωB97M-V": 12.29, "PBE0-D3(BJ)": 12.2, "r²SCAN-D4": 12.7, "B2GP-PLYP-D3(BJ)": 12.94}], "agreement": {"margin": 0.05, "all methods": {"on_each_member's_sign": {"agree": 4, "disagree": 0}, "on_each_pair's_order": {"agree": 2, "disagree": 0, "too_close_to_tell": 4}}, "PBE0-D3(BJ) against ωB97M-V": {"on_each_member's_sign": {"agree": 4, "disagree": 0}, "on_each_pair's_order": {"agree": 3, "disagree": 0, "too_close_to_tell": 3}, "mean_difference": 0.0025, "mean_absolute_difference_as_percent_of_the_mean_size": 1.1, "mean_absolute_difference_in_changes_between_members_as_percent_of_their_mean_size": 99.2}, "r²SCAN-D4 against ωB97M-V": {"on_each_member's_sign": {"agree": 4, "disagree": 0}, "on_each_pair's_order": {"agree": 3, "disagree": 0, "too_close_to_tell": 3}, "mean_difference": 0.53, "mean_absolute_difference_as_percent_of_the_mean_size": 4.2, "mean_absolute_difference_in_changes_between_members_as_percent_of_their_mean_size": 191.7}, "B2GP-PLYP-D3(BJ) against ωB97M-V": {"on_each_member's_sign": {"agree": 4, "disagree": 0}, "on_each_pair's_order": {"agree": 2, "disagree": 0, "too_close_to_tell": 4}, "mean_difference": 0.447, "mean_absolute_difference_as_percent_of_the_mean_size": 3.6, "mean_absolute_difference_in_changes_between_members_as_percent_of_their_mean_size": 100.8}, "CCSD(T) against ωB97M-V": {"on_each_member's_sign": {"agree": 2, "disagree": 0}, "on_each_pair's_order": {"agree": 0, "disagree": 0, "too_close_to_tell": 1}, "mean_difference": 0.49, "mean_absolute_difference_as_percent_of_the_mean_size": 3.9, "mean_absolute_difference_in_changes_between_members_as_percent_of_their_mean_size": null}}}, {"quantity": "the threshold at 0 K of dissociative attachment, with the electron on what remains, in eV", "methods_and_checks": ["A threshold is the least energy that an electron has to bring for the parts at rest, with no barrier or resonance calculated, and a negative one means that the step gives out energy. Single points in PySCF, in a triple-zeta basis with diffuse functions (quadruple zeta for CCSD(T)), on ωB97X-D3(BJ) structures, with a shared spin–orbit shift and, unless the value is vertical, zero-point energy. A member may never have been made. Each ion has the lowest form that any start reached. Other isomers weren't searched for, and may lie lower. Thresholds of attachment aren't checked against measurements."], "members": [{"member": "e⁻ + VO → V⁻ + O", "note": "ωB97M-V is 0.52 eV from CCSD(T) for this value, so the main value is unsure. CCSD(T) is unsure, since its triples move it by 0.76 eV for this value.", "ωB97M-V": 5.6, "PBE0-D3(BJ)": 5.8, "r²SCAN-D4": 6.22, "B2GP-PLYP-D3(BJ)": 6.11, "CCSD(T)": 6.12}, {"member": "e⁻ + VO(OiPr) → V(OiPr)⁻ + O", "note": "CCSD(T) is unsure, since its triples move it by 0.74 eV for this value.", "ωB97M-V": 5.57, "PBE0-D3(BJ)": 5.61, "r²SCAN-D4": 5.96, "B2GP-PLYP-D3(BJ)": 5.97, "CCSD(T)": 5.84}, {"member": "e⁻ + VO(OiPr)2 → V(OiPr)2⁻ + O", "note": "In the reference determinant of B2GP-PLYP-D3(BJ), V(OiPr)2⁻ is a mixture of spins (⟨S²⟩ is 2.71, against 2.00 for a pure triplet), which makes B2GP-PLYP-D3(BJ) less sure.", "ωB97M-V": 5.35, "PBE0-D3(BJ)": 5.56, "r²SCAN-D4": 6.32, "B2GP-PLYP-D3(BJ)": 6.24}, {"member": "e⁻ + VO(OiPr)3 → V(OiPr)3⁻ + O", "ωB97M-V": 4.92, "PBE0-D3(BJ)": 5.09, "r²SCAN-D4": 6.16, "B2GP-PLYP-D3(BJ)": 6.27}], "agreement": {"margin": 0.05, "all methods": {"on_each_member's_sign": {"agree": 4, "disagree": 0}, "on_each_pair's_order": {"agree": 0, "disagree": 4, "too_close_to_tell": 2}}, "PBE0-D3(BJ) against ωB97M-V": {"on_each_member's_sign": {"agree": 4, "disagree": 0}, "on_each_pair's_order": {"agree": 4, "disagree": 0, "too_close_to_tell": 2}, "mean_difference": 0.155, "mean_absolute_difference_as_percent_of_the_mean_size": 2.9, "mean_absolute_difference_in_changes_between_members_as_percent_of_their_mean_size": 23.9}, "r²SCAN-D4 against ωB97M-V": {"on_each_member's_sign": {"agree": 4, "disagree": 0}, "on_each_pair's_order": {"agree": 2, "disagree": 3, "too_close_to_tell": 1}, "mean_difference": 0.805, "mean_absolute_difference_as_percent_of_the_mean_size": 15.0, "mean_absolute_difference_in_changes_between_members_as_percent_of_their_mean_size": 128.3}, "B2GP-PLYP-D3(BJ) against ωB97M-V": {"on_each_member's_sign": {"agree": 4, "disagree": 0}, "on_each_pair's_order": {"agree": 0, "disagree": 4, "too_close_to_tell": 2}, "mean_difference": 0.788, "mean_absolute_difference_as_percent_of_the_mean_size": 14.7, "mean_absolute_difference_in_changes_between_members_as_percent_of_their_mean_size": 142.9}, "CCSD(T) against ωB97M-V": {"on_each_member's_sign": {"agree": 2, "disagree": 0}, "on_each_pair's_order": {"agree": 0, "disagree": 0, "too_close_to_tell": 1}, "mean_difference": 0.395, "mean_absolute_difference_as_percent_of_the_mean_size": 7.1, "mean_absolute_difference_in_changes_between_members_as_percent_of_their_mean_size": null}}}]}